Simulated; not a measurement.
{"material": "amorphous Pb₃₈Nb₃₂Bi₃₀ oxide", "family": "optical oxide films and glasses", "design": {"base": "Bi", "second": "Nb", "second_percent": 32, "third": "Pb", "third_percent": 38, "fourth": null, "fourth_percent": 0}, "nominal_atomic_percent": {"Bi": 11.41, "Nb": 12.17, "O": 61.98, "Pb": 14.45}, "method": "One cell of this glass, which learned potentials quenched from the melt and DFT then relaxed. One cell's values scatter about the glass's. Springs kept the hot anions from pairing. So fast a quench leaves more disorder than a real glass has, and the composition may really crystallise or unmix. VASP then calculated the cells in r²SCAN+rVV10 at one k-point, without spin. A cell counts as relaxed if no force is over 0.15 eV/Å. A learned potential proposes how the ions follow a strain or a field, and directions in which it slides are pinned. That can leave one cell's modulus a fifth too high. The moduli are Voigt's averages, an upper bound. Neighbours are counted within 1.32 times the cation's usual distance to its three nearest anions, and their means are over the cations. The mean bond length averages each kind of bond's median. The formation energy is from the elements' crystals and molecules, whose runs had their own cutoff and k-meshes, with no correction. The electrons' responses are plain r²SCAN's. The spectrum is of independent electrons on a finer mesh, with the empty bands raised by HSE06's shift. Tauc's line is fitted where α is 30,000 to 200,000 per cm, and no gap is given where it ends well below the cells' lowest transitions. The index is at 633 nm, from ε∞ in a finite field, with that spectrum's dispersion.", "check_against_measurements": {"summary": "Against measurements on dense films and bulk glasses of oxides and oxynitrides, this method's mean error, and its root-mean-square error in a change, were: density 1% low and 5% (45 cases); Young's modulus 18% low and 21% (29 cases); index 1% high and 3% (34 cases); dielectric constant κ 3% low and 37% (76 cases); Tauc gap 13% low and 23% (31 cases, and 1 with no value). Over amorphous materials of all sorts, they were 1% high and 2% for 50 bond lengths, and 1% high and 13% for 53 coordination numbers. No formation energy or thermal conductivity was compared.", "properties": {"density": {"bar": "met", "least_change_taken_as_resolved": "12%"}, "Young's modulus": {"bar": "missed, with an error in a change of 21% (23% among films), against a bar of 11% and 64% for predicting no change", "least_change_taken_as_resolved": "26%"}, "refractive index": {"bar": "missed, with an error in a change of 4.1% among films, against a bar of 3.5% and 19% for predicting no change", "least_change_taken_as_resolved": "7%"}, "dielectric constant κ": {"bar": "missed, with an error in a change of 37% (45% among films), against a bar of 15% and 90% for predicting no change", "least_change_taken_as_resolved": "57%"}, "Tauc gap": {"bar": "missed, with an error in a change of 23%, against a bar of 9% and 39% for predicting no change", "least_change_taken_as_resolved": "26%"}, "mean bond length": {"bar": "missed, with an error in a change of 2.7% among films, against a bar of 2% and 22% for predicting no change", "least_change_taken_as_resolved": "4%"}, "mean coordination number": {"bar": "missed, with an error in a change of 13% (15% among films), against a bar of 10% and 69% for predicting no change", "least_change_taken_as_resolved": "17%"}}}, "atoms_in_the_cell": {"Bi": 12, "Nb": 12, "O": 63, "Pb": 15}, "density_g_per_cm3": 6.744, "youngs_modulus_gpa": 35.222, "mean_coordination": 5.128, "mean_bond_length_angstrom": 2.227, "formation_energy_ev_per_atom": -1.937, "bulk_modulus_gpa": 26.097, "shear_modulus_gpa": 13.812, "electronic_dielectric_constant": 4.429, "hse06_gap_between_levels_at_gamma_ev": 3.747, "failures": [], "structure_from_the_learned_potential": {"cubic_cell_side_angstrom": 12.6, "positions_angstrom": {"Bi": [[0.645, 11.962, 8.83], [1.105, 4.863, 2.245], [10.749, 2.274, 1.597], [11.429, 2.935, 10.815], [5.338, 0.389, 4.292], [3.862, 11.018, 1.933], [10.119, 4.316, 4.931], [7.999, 3.941, 0.268], [10.244, 9.099, 8.75], [10.172, 1.638, 8.01], [7.863, 7.66, 6.442], [6.253, 6.366, 2.86]], "Nb": [[6.933, 9.577, 3.553], [12.009, 11.357, 5.932], [8.366, 11.637, 5.311], [1.627, 4.986, 11.7], [2.74, 1.798, 9.882], [9.82, 6.713, 2.88], [3.206, 7.804, 3.634], [8.074, 4.288, 8.556], [1.779, 0.695, 3.652], [4.698, 3.301, 2.298], [7.027, 7.15, 9.629], [2.059, 10.478, 11.299]], "O": [[10.185, 0.216, 1.558], [8.099, 8.098, 3.072], [2.043, 12.257, 2.054], [8.846, 5.9, 4.393], [11.637, 5.477, 5.736], [8.557, 10.834, 3.209], [10.942, 1.028, 9.896], [7.181, 5.956, 7.926], [8.347, 7.812, 10.721], [6.759, 2.627, 11.787], [3.541, 10.853, 12.411], [11.126, 10.441, 7.305], [0.516, 3.842, 0.328], [9.517, 3.473, 9.499], [1.682, 6.129, 0.669], [2.929, 8.61, 5.284], [1.645, 1.181, 8.27], [8.193, 9.693, 5.507], [7.489, 5.182, 10.206], [6.267, 11.08, 4.776], [5.886, 4.426, 1.437], [5.193, 1.112, 6.263], [3.13, 9.066, 2.255], [8.047, 12.325, 6.988], [5.494, 8.307, 3.931], [12.016, 1.359, 12.393], [7.168, 8.511, 8.266], [4.958, 1.566, 1.651], [0.411, 0.195, 4.774], [3.461, 5.244, 11.404], [1.165, 11.188, 6.855], [9.797, 7.615, 7.318], [0.393, 11.024, 11.856], [9.286, 6.688, 1.119], [2.216, 0.07, 10.539], [5.273, 3.35, 4.047], [8.554, 2.643, 1.904], [11.805, 0.526, 7.075], [1.662, 3.184, 10.548], [7.773, 0.59, 4.312], [6.238, 10.207, 2.0], [12.357, 10.093, 4.631], [3.004, 1.879, 4.458], [0.7, 5.906, 10.47], [10.269, 11.835, 5.011], [3.346, 11.798, 4.363], [5.418, 7.319, 10.45], [9.934, 2.96, 12.31], [11.0, 8.058, 3.374], [11.678, 3.114, 7.874], [4.055, 2.358, 8.7], [2.948, 3.768, 1.856], [4.108, 6.21, 3.081], [2.07, 10.34, 9.378], [12.043, 8.223, 9.033], [9.256, 4.513, 7.026], [2.052, 8.626, 11.382], [0.853, 1.978, 2.651], [4.022, 2.002, 11.348], [6.238, 7.219, 0.945], [1.513, 6.976, 3.567], [10.939, 5.18, 2.911], [6.968, 2.881, 8.175]], "Pb": [[11.236, 5.52, 7.953], [12.564, 7.722, 5.116], [1.557, 7.821, 9.284], [4.148, 3.103, 6.029], [5.628, 0.786, 12.201], [10.782, 10.509, 2.882], [8.01, 8.43, 0.35], [10.95, 12.089, 11.901], [5.21, 3.921, 10.436], [1.627, 1.597, 0.466], [7.97, 0.27, 2.051], [6.25, 0.713, 8.14], [4.099, 7.327, 12.419], [3.354, 10.592, 6.276], [0.636, 2.235, 6.576]]}}, "structure_relaxed_by_dft": {"cubic_cell_side_angstrom": 12.397, "positions_angstrom": {"Bi": [[0.302, 11.236, 8.612], [1.014, 4.71, 2.222], [10.614, 2.192, 1.529], [11.261, 2.835, 10.561], [5.258, 0.477, 4.277], [3.864, 10.736, 2.032], [10.019, 4.067, 4.827], [7.837, 3.894, 0.277], [9.88, 9.09, 8.607], [9.901, 1.455, 7.711], [7.835, 7.397, 6.357], [6.099, 6.036, 3.077]], "Nb": [[6.826, 9.324, 3.65], [11.658, 11.27, 5.585], [8.172, 11.496, 5.306], [1.527, 4.952, 11.423], [2.761, 1.691, 9.809], [9.625, 6.404, 2.692], [3.121, 7.556, 3.855], [7.934, 4.217, 8.363], [1.8, 0.732, 3.575], [4.506, 3.14, 2.403], [7.313, 7.079, 9.602], [2.466, 10.542, 10.908]], "O": [[10.0, 0.099, 1.364], [7.988, 7.926, 3.027], [1.996, 12.079, 2.0], [8.666, 5.595, 4.165], [11.423, 5.483, 5.481], [8.496, 10.703, 3.262], [10.6, 0.935, 9.696], [6.948, 5.892, 7.897], [8.912, 7.727, 10.237], [6.67, 2.61, 11.465], [3.745, 10.366, 12.342], [10.834, 10.124, 6.784], [0.409, 3.813, 0.299], [9.461, 3.355, 9.109], [1.651, 6.063, 0.653], [2.873, 8.429, 5.452], [1.357, 0.87, 8.768], [8.047, 9.5, 5.456], [7.705, 5.141, 10.09], [6.108, 10.891, 4.751], [5.734, 4.236, 1.545], [4.971, 1.145, 6.261], [3.144, 8.763, 2.404], [7.761, 12.079, 7.016], [5.455, 8.068, 4.128], [11.822, 1.319, 12.115], [7.263, 8.404, 8.166], [4.799, 1.456, 1.684], [0.405, 0.472, 4.794], [3.292, 5.42, 11.009], [1.003, 10.863, 6.56], [9.772, 7.406, 7.301], [0.839, 11.239, 11.338], [8.874, 6.412, 1.026], [3.37, 12.345, 10.418], [5.409, 3.229, 4.083], [8.407, 2.511, 1.862], [11.679, 0.361, 7.134], [1.609, 3.166, 10.401], [7.539, 0.627, 4.307], [6.119, 9.97, 2.054], [11.803, 10.281, 4.021], [3.085, 2.093, 4.031], [0.484, 5.9, 10.29], [9.962, 12.17, 5.187], [3.121, 11.779, 4.414], [6.052, 7.499, 10.849], [9.804, 3.021, 12.076], [10.815, 7.773, 3.165], [11.296, 3.005, 7.056], [3.851, 2.369, 8.528], [2.873, 3.711, 1.675], [3.967, 5.854, 3.543], [2.281, 10.349, 8.974], [11.914, 8.87, 9.135], [9.009, 4.617, 6.794], [2.213, 8.632, 10.945], [0.804, 2.027, 2.527], [3.953, 2.346, 11.311], [5.806, 7.005, 1.263], [1.406, 6.855, 3.67], [10.757, 4.877, 2.67], [6.78, 2.839, 8.016]], "Pb": [[11.099, 5.33, 7.721], [12.153, 7.701, 5.021], [1.398, 7.724, 9.083], [4.157, 3.238, 5.942], [5.434, 0.806, 11.919], [10.411, 10.027, 2.302], [7.401, 8.233, 0.427], [10.871, 11.82, 11.588], [5.079, 4.023, 10.296], [1.643, 1.612, 0.443], [7.801, 0.225, 1.972], [5.997, 0.683, 8.146], [3.709, 7.379, 0.025], [3.244, 10.501, 6.369], [0.837, 1.948, 6.731]]}}, "run_times": ["melt and quench on the learned potential PET-MAD-S 1.6 (with VASP's single points, to correct its pressure), 6 runs (101 to 102 atoms): 4,554 to 9,589 s each on 4 vCPUs (AMD EPYC, Intel Xeon).", "r²SCAN+rVV10 relaxation in VASP, 6 runs (101 to 102 atoms): 917 to 3,108 s each on 16 vCPUs (AMD EPYC, Intel Xeon).", "r²SCAN response to a field in VASP, with no result: 20,290 s on 16 vCPUs (AMD EPYC).", "r²SCAN+rVV10 elastic constants in VASP, 6 runs (101 to 102 atoms): 1,382 to 2,046 s each on 16 vCPUs (AMD EPYC, Intel Xeon).", "HSE06 levels in VASP, 4 runs (101 to 102 atoms): 337 to 586 s each on 16 vCPUs (AMD EPYC, Intel Xeon).", "r²SCAN optical spectrum in VASP, 4 runs (101 to 102 atoms): 1,023 to 1,233 s each on 16 vCPUs (AMD EPYC).", "r²SCAN response to a field in VASP, 3 runs (101 to 102 atoms): 2,780 to 15,254 s each on 16 vCPUs (AMD EPYC).", "a step, with no result, 2 runs: 8,698 to 10,528 s each on 16 vCPUs (AMD EPYC).", "r²SCAN+rVV10 force constants in VASP (102 atoms): 1,048 s on 16 vCPUs (Intel Xeon)."]}